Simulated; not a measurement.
{"formula": "C12H8Br2N4Ni", "space_group": "Pnnm", "property": "orbital make-up of the electronic states", "method": {"name": "r²SCAN+rVV10, with Löwdin's projections of the states", "program": "our DFT code", "known_error": "In our tests on 61 crystals, our DFT code and VASP agreed within 0.05 eV on a centre and 1 point on a share nine times in ten, but another choice of orbitals often changes a share by 10 to 60% of itself, and typically moves a centre by 0.1 eV, or by 0.3 for an early metal's d and 0.7 for a metal's p."}, "notes": ["Our DFT code projects the states on free atoms' orbitals, made orthogonal by Löwdin's method, and our own script averages over energy, so counts and shares are approximate.", "A shell's centre is the mean energy of the middle 80% of its filled states, over all its element's atoms, and its marks are the means around their 10% and 90% points. Its count includes its share of the bonds, so a formally empty shell has one too.", "Energies are from the valence-band top, and states are counted down to −12 eV. A shell may have gaps between its marks, so its centre is a mean and needn't be a level. Weight in a distant band can pull a mark far out, and the centre too.", "The shares of the highest filled and the lowest empty state are means over any states that are degenerate with them. Those within 0.3 eV can differ, since a flatter band nearby can outweigh that state.", "The rest of the states lies in shells that aren't named, such as most elements' outer s, or in no orbital, as between the atoms. Most metals' empty p shells aren't projected on, so their neighbours' counts and shares take in part of that weight.", "These states are calculated without spin–orbit coupling, which would split Br 4p.", "The remaining notes are on the crystal's structure and ground state.", "Without a U, the gap in r²SCAN+rVV10 of a compound with moments on an open d shell can be several times too narrow.", "r²SCAN+rVV10 can choose the wrong magnetic order, or give one to a crystal that really has none."], "caution": "Some of these results are doubtful; see the notes after them.", "structure": {"cell": {"a": 7.133, "b": 26.516, "c": 3.688}, "sites": [["Ni", "2a", 0, 0, 0], ["C", "4g", 0.0534, 0.1122, 0], ["C", "4g", 0.1429, 0.1584, 0], ["C", "4g", 0.3386, 0.1588, 0], ["C", "4g", 0.3323, 0.0688, 0], ["C", "4g", 0.4347, 0.113, 0], ["C", "4g", 0.4417, 0.2048, 0], ["N", "4g", 0.1446, 0.068, 0], ["N", "4g", 0.4682, 0.7589, 0], ["H", "4g", 0.0978, 0.8902, 0], ["H", "4g", 0.0638, 0.1931, 0], ["H", "4g", 0.4024, 0.0327, 0], ["H", "4g", 0.4139, 0.8887, 0], ["Br", "4g", 0.2823, 0.4665, 0]], "relaxed_in": "r²SCAN+rVV10", "starting_structure": "a measured one from the Crystallography Open Database"}, "values": {"filled_shells": {"Ni 3d": {"electrons_per_atom": 8.4, "centre_eV": -1.9, "lower_mark_eV": -4.0, "upper_mark_eV": -0.6}, "C 2p": {"electrons_per_atom": 2.6, "centre_eV": -5.53, "lower_mark_eV": -9.5, "upper_mark_eV": -2.2}, "N 2p": {"electrons_per_atom": 3.5, "centre_eV": -4.46, "lower_mark_eV": -8.6, "upper_mark_eV": -2.5}, "H 1s": {"electrons_per_atom": 0.7, "centre_eV": -6.64, "lower_mark_eV": -10.5, "upper_mark_eV": -4.1}, "Br 4p": {"electrons_per_atom": 5.6, "centre_eV": -1.81, "lower_mark_eV": -3.7, "upper_mark_eV": -0.6}}, "shares_within_0.3_eV_of_the_valence_band_top_percent": {"Br 4p": 46, "Ni 3d": 29, "N 2p": 15, "C 2p": 4, "H 1s": 1, "the rest": 6}, "shares_within_0.3_eV_of_the_conduction_band_bottom_percent": {"C 2p": 47, "N 2p": 30, "Ni 3d": 16, "Br 4p": 4, "the rest": 3}, "shares_of_the_highest_filled_state_percent": {"Br 4p": 79, "Ni 3d": 17, "C 2p": 3}, "shares_of_the_lowest_empty_state_percent": {"C 2p": 59, "N 2p": 37, "the rest": 4}, "other_spins_edge_below_the_valence_band_top_eV": 0.46, "other_spins_edge_above_the_conduction_band_bottom_eV": 0.02, "top_and_bottom_have_opposite_spins": false}, "ground_state": {"method": "r²SCAN+rVV10", "program": "our DFT code", "energy_above_hull_meV_per_atom": 283, "magnetic_order": "ferromagnetic", "kind_of_order_is_decided_in_this_method": false}, "notes_on_the_results": {"notes": ["What a shell has below the lowest energy that is counted, as in the 2s bands of N, O and F, is left out, so its count can be short. That limit may run through a band here, so the marks and centres of H 1s may depend on it.", "The remaining notes are on the crystal's structure and ground state.", "The magnetic order is undecided, since the lowest states are too close to rank with confidence."]}, "run_times": {"this_property": ["Our DFT code, r²SCAN+rVV10 single point with density of states (54 atoms, 84 k-points, 360-point k-mesh for the density of states, spin-polarised): 3.6 min on 16 vCPUs (AMD EPYC)."]}}